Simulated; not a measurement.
{"formula": "Ac4Mg3Cd", "space_group": "P4/mmm", "property": "Bader charges", "method": {"name": "r²SCAN, with Bader's analysis of the density", "program": "our DFT code", "known_error": "In our tests on over 100 crystals, our DFT code's and VASP's mean charges of an element differed by 0.01 e in the median, and by about 0.3 e at most, in perchlorates, where our DFT code's match a calculation with all the electrons."}, "notes": ["Sites are numbered by element in the order of the structure's list, and are given only where an element's atoms differ by 0.05 e or more.", "A Bader charge is not an oxidation state: in a salt it's usually smaller, and in an alloy it also counts how the atoms share the space.", "Our own script averages the atoms' charges, and gives any maximum of the density on a bond between two like atoms of a non-metal or metalloid to those atoms.", "Electrons between the atoms, as in an electride, count as an atom's unless the density has a maximum there.", "The values leave out spin–orbit coupling."], "values": {"mean_charges_e": {"Ac": 0.8, "Mg": -0.64, "Cd": -1.28}, "charges_of_unlike_sites_e": {"Ac1": 0.65, "Ac2": 0.95}, "mean_basin_volumes_Å3": {"Ac": 36.8, "Mg": 31.6, "Cd": 37.0}}, "structure": {"cell": {"a": 4.115, "c": 16.49}, "sites": [["Ac", "2g", 0, 0, 0.1268], ["Ac", "2g", 0, 0, 0.3778], ["Mg", "1c", 0.5, 0.5, 0], ["Mg", "2h", 0.5, 0.5, 0.2505], ["Cd", "1d", 0.5, 0.5, 0.5]], "relaxed_in": "r²SCAN", "starting_structure": "a calculated one from the Alexandria database"}, "ground_state": {"method": "r²SCAN", "program": "our DFT code", "energy_above_hull_meV_per_atom": 6, "magnetic_order": "none"}, "run_times": {"this_property": ["Our DFT code, r²SCAN single point with Bader charges (8 atoms, 288 k-points): 18 s on 4 vCPUs (AMD EPYC)."]}}